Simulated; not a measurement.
{"fragment": "SiH2", "formula": "SiH2", "face": "HfSi(210)", "about": "Part of a network of reactions for the thermal atomic layer deposition of HfSi on itself. The slab was cut from the crystal at rev-vdW-DF2's lattice (a = 6.878, b = 3.778, c = 5.234 Å), and is 6.0 Å thick, with its lowest 42% of atoms held and Si outermost. In rev-vdW-DF2 it had the lowest surface energy of 39 endings of 9 low-index faces that aren't polar, each in its smallest cell, at chemical potentials midway between those of the film's equilibria with its two neighbouring solids. In rev-vdW-DF2's tests of this slab with Cl, CO and an adatom, a finer k-mesh than the energies' moved an energy of adsorption by up to 0.004 eV (0.2%), a wider cell (where the site was the same) by 0.009 eV (0.5%), and more held layers by 0.07 eV (4.1%), where the percentages are of those energies' mean size.", "method": "Plane-wave PAW DFT. rev-vdW-DF2 made the structures and vibrations, from starts that learned potentials proposed, and r²SCAN+rVV10, optB88-vdW and RPBE are single points on those structures. optB88-vdW is close kin to rev-vdW-DF2, so their agreement shows little, and RPBE has no dispersion, so it binds large fragments too weakly. A star marks what is adsorbed. Each fragment is alone in its cell on a clean face, where a film that grows is crowded and rough. Energies are electronic, with no zero-point energy unless they say so. The slab is Hf24Si24, with its lowest 20 atoms held, in a cell of 1.07 nm² by 22.5 Å, with a dipole correction. Its k-mesh is 2×2 shifted for structures and 3×3 for energies, which are extrapolated from a Gaussian smearing of 0.2 eV. Each energy had a search for lower electronic states. rev-vdW-DF2's also tested for a magnet, and the other methods have spin only where it found one. Free molecules and solids were relaxed in rev-vdW-DF2 too, in cells and meshes of their own, and each method has one cutoff for them and the slab. Atoms count as bonded within 1.22 times the sum of their covalent radii plus 0.1 Å, and hollows of different stacking aren't told apart. Wavenumbers are with the slab held still, so by the reduced mass the stretch of a bond to one of its atoms is too low, by up to about half where that atom is much the lighter.", "search": "The learned potential PET-MAD relaxed 32 starts, which were made by docking it at random sites. It then tried 16 changes to the lowest. Another learned potential relaxed 96 more starts. DFT relaxed 3 of the proposed structures.", "known_errors": ["Against 9 binding energies of H, O and small molecules on Ru, Rh and Ir, derived from measurements, the mean absolute error was 0.33 eV (29% of the mean size) in rev-vdW-DF2, 0.49 (43%) in r²SCAN+rVV10, 0.33 (29%) in optB88-vdW and 0.29 (25%) in RPBE. In rev-vdW-DF2, all of them were too strong. RPBE's error is mostly that of NH₃ and two alkanes, which it binds too weakly or not at all. In rev-vdW-DF2, 7 differences between them of over 0.2 eV (0.61 on average) were 25% off, and 100% had the right sign. So rev-vdW-DF2 missed our pass mark (0.2 eV and 25%, with differences under 50% off and 85% right in sign). Trends between faces are barely tested. No measured case had a halogen, a precursor or a large ligand, or was on Mo or a compound.", "A random 75 early fragments were searched again, about three times as hard and from another seed. In rev-vdW-DF2 that found a state over 0.1 eV lower (3% of a mean formation energy) in 6 of them, by at most 0.8 eV. The larger ones among them had had about 50 to 65 starts on PET-MAD, where later ones have 112."], "first_starts_that_became_something_else_on_PET-MAD": {"SiH* + H*": 1}, "formation_energy_eV": {"reaction": "SiH4(g) → SiH2* + H2(g)", "rev-vdW-DF2": -0.74, "r²SCAN+rVV10": -0.74, "optB88-vdW": -0.65, "RPBE": -0.29, "range": "0.45 eV, 74% of their mean size (0.09 eV without RPBE)", "signs": "agree"}, "in_rev-vdW-DF2": {"bonded": "Si to 2 Hf and 1 Si; H to 1 Hf", "bonds_to_the_slab_Å": {"Si1–Si(s)": [2.42], "Si1–Hf(s)": [2.65, 2.83], "H2–Hf(s)": [2.09]}, "own_bonds_Å": {"Si1–H2": 1.61, "Si1–H3": 1.5}, "bader_charge_e": -0.42, "bader_charges_e": {"Si1": 0.85, "H2": -0.67, "H3": -0.61}, "work_function_eV": {"clean": 4.4, "with_it": 4.42}, "d_band_centre_of_the_bonded_atoms_when_clean_eV": 1.42, "largest_move_of_a_slab_atom_Å": 0.18, "wavenumbers_cm-1": "171 197 277 420 484 608 1187 1568 2090", "poses_and_their_eV_above_it_on_the_structures_mesh": [["Si to 2 Hf and 1 Si; H to 1 Hf", 0.0], ["Si to 2 Hf and 1 Si; H to 1 Hf", 0.03], ["Si to 2 Hf and 1 Si; H to 1 Hf", 0.11]], "structure_Å": "Si1 0.00 0.00 1.47; H2 -1.60 0.06 1.63; H3 0.32 0.54 2.84; Hf(s) 0.87 -0.95 -0.84; Hf(s) -2.13 0.44 -0.35; Si(s) 0.15 1.92 0.00"}, "run_times": ["a search for a fragment's poses with the learned potential PET-MAD (51 atoms): 59 s on 16 vCPUs (Intel Xeon).", "relaxations with a learned potential, and not DFT (51 atoms): 11 s on one shared H100.", "rev-vdW-DF2 relaxation of a slab, 4 runs (48 to 51 atoms): 69 to 162 s each on 16 vCPUs (Intel Xeon).", "rev-vdW-DF2 single point on a slab, with a search for lower electronic states, 3 runs (48 to 51 atoms): 25 to 248 s each on 16 vCPUs (AMD EPYC, Intel Xeon).", "r²SCAN+rVV10 single point on a slab, with a search for lower electronic states, 2 runs (48 to 51 atoms): 90 to 106 s each on 16 vCPUs (AMD EPYC).", "optB88-vdW single point on a slab, with a search for lower electronic states, 2 runs (48 to 51 atoms): 41 to 50 s each on 16 vCPUs (AMD EPYC).", "RPBE single point on a slab, with a search for lower electronic states, 2 runs (48 to 51 atoms): 24 to 98 s each on 16 vCPUs (AMD EPYC, Intel Xeon).", "rev-vdW-DF2 force constants of an adsorbate by finite differences in the DFT code (51 atoms): 350 s on 16 vCPUs (Intel Xeon)."]}